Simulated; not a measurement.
{"formula": "MgSeF6", "space_group": "P2_1/c", "property": "dielectric response", "method": {"name": "r²SCAN perturbation theory, at 0 K", "program": "dft", "known_error": "In our tests against measurements, in r²SCAN, electronic permittivities of main-group and closed-shell compounds were typically 4% too high (65 crystals), and static ones under 20 were 4% off (85, mostly measured at room temperature)."}, "notes": ["The indices and the reflectance, at normal incidence, hold well below the gap and above the vibrations, and the polarisability is by Clausius and Mossotti's relation. A single permittivity is a mean over directions, and the single index and the reflectance follow from the mean electronic permittivity. The principal indices are listed lowest first, and the birefringence is their spread.", "Tensors have x along a and y in the plane of a and b, and a Born tensor is that of the atom at its site's listed position, with a row for each direction of the field. An element's sites are numbered in the structure's order.", "The listed frequencies are harmonic, at Γ and transverse, with each degenerate set given once. Stability away from Γ wasn't calculated.", "The remaining notes are on the crystal's structure and ground state.", "The gap of a halide in r²SCAN is typically 25 to 35% too narrow, by our tests."], "values": {"static_permittivity": 10.0, "electronic_permittivity": 2.44, "ionic_permittivity": 7.61, "refractive_index": 1.56, "principal_refractive_indices": [1.559, 1.562, 1.564], "birefringence": 0.004, "reflectance_below_the_gap": 0.048, "electronic_polarisability_Å3_per_formula_unit": 8.2, "static_permittivity_tensor": [[9.37, 0, -0.13], [0, 10.8, 0], [-0.13, 0, 10.0]], "electronic_permittivity_tensor": [[2.43, 0, 0], [0, 2.44, 0], [0, 0, 2.44]], "born_charges_e": [{"site": "Mg", "mean": 2.54, "tensor": [[2.47, 0.29, -0.4], [-0.32, 2.61, 0.02], [0.41, 0.11, 2.55]]}, {"site": "Se", "mean": 4.69, "tensor": [[4.69, 0.14, 0.14], [-0.18, 4.7, -0.02], [-0.16, 0.04, 4.67]]}, {"site": "F1", "mean": -1.21, "tensor": [[-1.78, 1.06, -0.2], [0.99, -1.31, 0.16], [-0.27, 0.16, -0.53]]}, {"site": "F2", "mean": -1.2, "tensor": [[-1.21, -0.97, -0.11], [-1.02, -1.87, -0.23], [-0.19, -0.27, -0.53]]}, {"site": "F3", "mean": -1.2, "tensor": [[-0.59, -0.07, 0.44], [0, -0.47, 0.09], [0.34, 0.07, -2.55]]}], "infrared_active_frequencies_cm-1": [49, 63, 70, 106, 118, 121, 140, 145, 151, 171, 182, 190, 202, 203, 205, 317, 323, 329, 332, 345, 347, 382, 384, 386, 418, 422, 480], "permittivity_that_each_adds": [0.0, 0.09, 0.12, 0.03, 0.0, 0.08, 0.45, 0.39, 0.0, 0.04, 0.16, 0.05, 0.38, 0.43, 0.34, 1.53, 1.56, 1.02, 0.45, 0.11, 0.03, 0.15, 0.12, 0.0, 0.02, 0.04, 0.0], "other_optical_frequencies_cm-1": [101, 106, 116, 146, 175, 181, 192, 220, 246, 261, 265, 272, 406, 410, 411, 499, 583, 595], "highest_polar_longitudinal_frequency_cm-1": 602}, "structure": {"cell": {"a": 5.186, "b": 5.427, "c": 9.134, "beta": 124.51}, "sites": [["Mg", "2a", 0, 0, 0], ["Se", "2d", 0.5, 0, 0.5], ["F", "4e", 0.1425, 0.1945, 0.4463], ["F", "4e", 0.2575, 0.7012, 0.4465], ["F", "4e", 0.3622, 0.0225, 0.2536]], "relaxed_in": "r²SCAN", "starting_structure": "a calculated one from the Alexandria database"}, "ground_state": {"method": "r²SCAN", "program": "dft", "energy_above_hull_meV_per_atom": 129, "magnetic_order": "none"}, "notes_on_the_results": {"notes": ["Of the 7.61 that the ions add to the mean permittivity, 1.56 comes from the vibration at 323 cm⁻¹ (kinetic energy 63% F, 19% Se and 17% Mg), 1.53 from that at 317 cm⁻¹ (63% F, 21% Mg and 16% Se) and 1.02 from that at 329 cm⁻¹ (60% F, 26% Mg and 14% Se). The lowest vibration that adds 0.1 or more is at 70 cm⁻¹ (57% F and 38% Se), and adds 0.12. The polar vibrations' mean frequency, weighted by what each adds and taken over inverse squares, is 219 cm⁻¹. That leaves out those under 70 cm⁻¹, which together add only 0.09.", "The lowest optical vibration's kinetic energy is 89% F, and the highest one's 100% F.", "The structure's symmetry forbids piezoelectricity."]}, "run_times": {"this_property": ["r²SCAN DFPT Γ-point phonons, permittivity and Born charges with their ground state (16 atoms, 48 k-points, further k-points of its own for the field's response): 26 s on 16 vCPUs (AMD EPYC)."]}}